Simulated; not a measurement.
{"formula": "NbFeGe", "space_group": "Amm2", "property": "vacancy", "of": {"defect": "Nb vacancy", "site": ["Nb", "2a", 0, 0, 0], "charge": 0}, "method": {"name": "r²SCAN supercell, relaxed in a fixed cell", "program": "dft", "known_error": "In 25 pure metals the vacancy's energy was 0.3 eV from the measured one on average and up to 1.1 eV off; no alloy or metallic compound was checked, and of magnetic compounds only two oxides, whose O vacancies were 0.3 and 0.9 eV too high."}, "notes": ["It is in an antiferromagnetic supercell of 72 atoms that repeats every 9.7 Å.", "In the compound the chemical potential of Nb is at most its element's, and wherever it is lower, the vacancy costs less by as much.", "An element's sites are numbered in the order in which the structure lists them.", "The remaining notes are on the crystal's structure and ground state.", "r²SCAN puts the magnetic metals Cr, Fe and Co too low in energy beside many of their compounds, so one that has been made can seem unstable, most of all where that element is among its competing phases.", "r²SCAN can give a metal moments that are too large, or that the real one lacks, and can choose the wrong order."], "values": {"formation_energy_with_its_atom_put_in_its_element_eV": 2.02, "the_same_with_no_atom_moved_eV": 2.39, "element_as": "bcc Nb (space group Im-3m)", "change_of_net_moment_muB": 0.8}, "structure": {"cell": {"a": 3.553, "b": 11.305, "c": 6.566}, "sites": [["Nb", "2a", 0, 0, 0], ["Nb", "4d", 0, 0.204, 0.3844], ["Fe", "2b", 0.5, 0, 0.3408], ["Fe", "4e", 0.5, 0.129, 0.714], ["Ge", "2a", 0, 0, 0.5929], ["Ge", "4e", 0.5, 0.1654, 0.0888]], "relaxed_in": "r²SCAN", "starting_structure": "a calculated one from the Materials Project"}, "ground_state": {"method": "r²SCAN", "program": "dft", "energy_above_hull_meV_per_atom": 19, "magnetic_order": "antiferromagnetic"}, "notes_on_the_results": {"notes": ["Of the sites that DFT relaxed, the cheapest is Nb1.", "Relaxing moves the nearest atoms: 5 Ge by 0.16 Å inwards on average; 6 Fe by 0.04 Å outwards.", "A learned potential (PET-OMat) gave DFT its first guesses, and found no other low minimum by pushing the atoms around this vacancy. Also relaxed: Nb2, 0.05 eV higher (its largest move is Ge's 0.26 Å).", "The remaining notes are on the crystal's structure and ground state.", "The crystal's structure is within 0.1 Å of space group P-62m.", "The crystal's relaxation began in space group Ima2 with 18 atoms in the primitive cell, and ended within 0.03 Å of the higher symmetry of space group Amm2.", "The crystal lies 19 meV per atom above another structure of this formula, one from our own calculations in space group P4/nmm."]}, "run_times": {"this_property": ["The learned potential PET-OMat, relaxations of a supercell with a vacancy (71 atoms, 2 defect positions): 79 s on 16 vCPUs (AMD EPYC).", "r²SCAN relaxation in a fixed cell, 3 runs (16 k-points, spin-polarised): from 1.7 min (72 atoms, 5 steps) to 4.2 min (71 atoms, 6 steps) on 16 vCPUs (Intel Xeon), summing to 9.0 min.", "r²SCAN single point, 5 runs (spin-polarised): from 90 s (71 atoms, 16 k-points) to 16 min (71 atoms, 144 k-points) on 16 vCPUs (Intel Xeon), summing to 32 min.", "r²SCAN single point (36 atoms, 32 k-points, spin-polarised): 35 s on 4 vCPUs (AMD EPYC).", "Together these used 11 vCPU-hours.", "Its runs, timed or not, include those on the perfect crystal, but not any shared ones behind its element's energy."]}}